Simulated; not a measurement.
{"material": "PtTeS on PtTe₂", "family": "stacked monolayers of transition-metal dichalcogenides", "design": {"first": "PtTe2", "second": "PtTeS"}, "what": "The band offsets of one monolayer on another. The barrier for an electron is the second sheet's conduction edge less the first's, and for a hole the first's valence edge less the second's. Where a sheet's two faces are of different elements, the one named last faces the other sheet. A polar sheet's free structure may be given either way up. No sheet's stability was tested. Structures are Cartesian, in Å.", "method": "The programs are VASP 6.6.1 (our patched build r9) and our DFT code, both without spin polarisation. Each free sheet is relaxed in r²SCAN+rVV10 in VASP, within its structure type, after a rough relaxation in PBEsol. Its band edges against the vacuum are from HSE06 in VASP, plus a shift by spin–orbit coupling. Its r²SCAN edges, which are given for comparison, are also VASP's, without the coupling. For PtTe₂, the spin–orbit shift is from r²SCAN in VASP. For PtTeS, the spin–orbit shift is from r²SCAN in VASP. The rise in the vacuum level across PtTeS is from HSE06 in VASP, without the coupling. A slightly strained common cell gives the spacing, the binding and the dipole that joining makes, which is added to the offsets. The stack is relaxed in r²SCAN+rVV10 in VASP, with no dipole correction, and then in our DFT code, with a dipole correction, to forces of 0.03 eV/Å. Its binding and dipole are from single points in r²SCAN+rVV10 in our DFT code, with a dipole correction and without spin–orbit coupling. The common cell stands for a twisted or incommensurate stack, on which the spacing and binding depend. The sheets' mixing of states and screening of each other are left out, as are excitons, and an alloy is one ordered cell. The check against measurements used only VASP, with spin–orbit shifts from r²SCAN, so the steps in our DFT code are untested against measurement.", "check_against_measurements": {"summary": "Five measured barriers for electrons, all between dichalcogenides of Mo, W or Pt, were missed by 0.07 eV on average, and the difference between two that share a sheet by 0.13 eV, against 0.29 for predicting no change. Three are differences of excitons' energies that neglect their binding, so are probably too small (Baranowski 2017, Catanzaro 2023, Zhao 2024), one is converted from a valence offset (Li 2021, with Goryca 2019's gaps), and the only one from tunnelling spectra was missed by 0.26 eV (Zhang 2025). No polar sheet, no sheet of Zr, Hf or Pd, and no gap or binding energy was checked.", "properties": {"barrier for electrons": {"bar": "missed, with only five measured junctions and four independent changes, where it asks for six of each (their error in a change was 0.13 eV, against 0.29 for predicting none)", "least_change_taken_as_resolved": "0.3 eV"}}, "failed": {"barrier for holes": "an error in a change of 1.12 eV, against a bar of 0.35 and 1.07 for predicting no change, mostly through three doubtful measurements among nine"}}, "caution": "Some of these results are doubtful; see the notes after them.", "first": {"name": "PtTe2", "formula": "PtTe2", "structure_type": "octahedra, like CdI₂", "edges_against_the_facing_vacuum_eV": {"r2SCAN": {"valence": -4.886, "conduction": -4.085}, "HSE06": {"valence": -4.987, "conduction": -3.945}, "HSE06_with_spin_orbit_shift": {"valence": -4.587, "conduction": -3.94}}, "edges_in_this_cell's_zone": ["Γ", "0.79 Å⁻¹ from Γ"], "gap_eV": 0.646, "least_direct_gap_eV": 1.376, "vacuum_rise_from_far_to_facing_side_eV": 0.0, "before_relaxing": {"symbols": ["Te", "Pt", "Te"], "cell": [[3.9182, 0.0, 0.0], [-1.9591, 3.393261, 0.0], [0.0, 0.0, 17.092035]], "positions": [[0.0, 2.262174, 7.0], [0.0, 0.0, 8.546017], [1.9591, 1.131087, 10.092035]]}, "relaxed": {"symbols": ["Te", "Pt", "Te"], "cell": [[3.96068, 0.0, 0.0], [-1.98034, 3.43005, 0.0], [0.0, 0.0, 16.809308]], "positions": [[-0.0, 2.2867, 7.0], [-0.0, 0.0, 8.404654], [1.98034, 1.14335, 9.809308]]}}, "second": {"name": "PtTeS", "formula": "PtTeS", "structure_type": "octahedra, like CdI₂", "edges_against_the_facing_vacuum_eV": {"r2SCAN": {"valence": -6.576, "conduction": -5.498}, "HSE06": {"valence": -6.78, "conduction": -5.339}, "HSE06_with_spin_orbit_shift": {"valence": -6.597, "conduction": -5.367}}, "edges_in_this_cell's_zone": ["Γ", "K"], "gap_eV": 1.23, "least_direct_gap_eV": 1.786, "vacuum_rise_from_far_to_facing_side_eV": 1.621, "before_relaxing": {"symbols": ["S", "Pt", "Te"], "cell": [[3.4463, 0.0, 0.0], [-1.72315, 2.984583, 0.0], [0.0, 0.0, 17.243592]], "positions": [[-0.0, 1.989722, 7.0], [0.0, 0.0, 8.359818], [1.72315, 0.994861, 10.243592]]}, "relaxed": {"symbols": ["S", "Pt", "Te"], "cell": [[3.755893, 0.0, 0.0], [-1.877947, 3.252699, 0.0], [0.0, 0.0, 16.6527]], "positions": [[-0.0, 2.168466, 7.0], [-0.0, 0.0, 8.208981], [1.877947, 1.084233, 9.6527]]}}, "alignment": "type III by the free sheets, with the conduction edge of PtTeS 0.78 eV below the valence edge of PtTe₂. The dipole would part those edges by 0.08 eV, but it includes electrons that cross between the sheets, which can't open a gap", "barriers_from_first_into_second_eV": {"electron": -0.562, "hole": 1.146}, "stack": {"principal_strains": [[-0.0065, -0.0065], [0.0066, 0.0066]], "spacing_A": 3.116, "rigid_binding_meV_per_A2": 18.09, "rise_of_second_sheet_by_the_dipole_eV": 0.865, "before_relaxing": {"symbols": ["Te", "Pt", "Te", "Te", "Pt", "Te", "Te", "Pt", "Te", "Te", "Pt", "Te", "Te", "Pt", "Te", "Te", "Pt", "Te", "Te", "Pt", "Te", "Te", "Pt", "Te", "Te", "Pt", "Te", "Te", "Pt", "Te", "Te", "Pt", "Te", "Te", "Pt", "Te", "S", "Pt", "Te", "S", "Pt", "Te", "S", "Pt", "Te", "S", "Pt", "Te", "S", "Pt", "Te", "S", "Pt", "Te", "S", "Pt", "Te", "S", "Pt", "Te", "S", "Pt", "Te", "S", "Pt", "Te", "S", "Pt", "Te", "S", "Pt", "Te", "S", "Pt", "Te"], "cell": [[13.631423, 0.0, 0.0], [-6.815711, 11.805159, 0.0], [0.0, 0.0, 22.954008]], "positions": [[-1.135952, 9.837632, 7.0], [-3.407855, 9.837632, 8.404654], [-2.271904, 7.870106, 9.809308], [-1.135952, 5.902579, 7.0], [-3.407856, 5.902579, 8.404654], [-2.271904, 3.935053, 9.809308], [2.271904, 7.870106, 7.0], [0.0, 7.870106, 8.404654], [1.135952, 5.902579, 9.809308], [5.67976, 9.837632, 7.0], [3.407856, 9.837632, 8.404654], [4.543808, 7.870106, 9.809308], [2.271904, 3.935053, 7.0], [0.0, 3.935053, 8.404654], [1.135952, 1.967526, 9.809308], [5.67976, 5.902579, 7.0], [3.407856, 5.902579, 8.404654], [4.543808, 3.935053, 9.809308], [-4.543807, 7.870106, 7.0], [6.815712, 7.870106, 8.404654], [7.951664, 5.902579, 9.809308], [2.271904, 0.0, 7.0], [0.0, 0.0, 8.404654], [-5.679759, 9.837632, 9.809308], [5.67976, 1.967526, 7.0], [3.407856, 1.967526, 8.404654], [4.543808, 0.0, 9.809308], [9.087616, 3.935053, 7.0], [6.815712, 3.935053, 8.404654], [7.951664, 1.967526, 9.809308], [9.087615, 0.0, 7.0], [6.815712, 0.0, 8.404654], [1.135952, 9.837632, 9.809308], [-1.135952, 1.967526, 7.0], [10.223567, 1.967526, 8.404654], [11.359519, 0.0, 9.809308], [9.747139, 1.380786, 13.301308], [11.319996, 2.894267, 14.510289], [9.222853, 3.499661, 15.954008], [7.125711, 4.105053, 13.301308], [8.698568, 5.618535, 14.510289], [6.601426, 6.223928, 15.954008], [6.07714, 0.472697, 13.301308], [7.649997, 1.986178, 14.510289], [5.552855, 2.591572, 15.954008], [4.504284, 6.829321, 13.301308], [6.077141, 8.342802, 14.510289], [3.979998, 8.948195, 15.954008], [3.455713, 3.196964, 13.301308], [5.02857, 4.710446, 14.510289], [2.931427, 5.315839, 15.954008], [-4.408569, 11.369766, 13.301308], [3.979999, 1.078089, 14.510289], [1.882856, 1.683482, 15.954008], [1.882857, 9.553588, 13.301308], [3.455713, 11.06707, 14.510289], [1.358571, 11.672463, 15.954008], [0.834286, 5.921231, 13.301308], [2.407142, 7.434713, 14.510289], [0.31, 8.040106, 15.954008], [-0.214286, 2.288875, 13.301308], [1.358571, 3.802357, 14.510289], [-0.738571, 4.40775, 15.954008], [5.552855, 10.461677, 13.301308], [0.31, 0.17, 14.510289], [11.844281, 0.775393, 15.954008], [-1.787142, 8.645499, 13.301308], [-0.214285, 10.15898, 14.510289], [-2.311428, 10.764374, 15.954008], [10.79571, 5.013142, 13.301308], [-1.262856, 6.526624, 14.510289], [-3.359999, 7.132017, 15.954008], [8.174283, 7.73741, 13.301308], [-3.884284, 9.250891, 14.510289], [7.649997, 9.856285, 15.954008]]}, "relaxed": {"symbols": ["Te", "Pt", "Te", "Te", "Pt", "Te", "Te", "Pt", "Te", "Te", "Pt", "Te", "Te", "Pt", "Te", "Te", "Pt", "Te", "Te", "Pt", "Te", "Te", "Pt", "Te", "Te", "Pt", "Te", "Te", "Pt", "Te", "Te", "Pt", "Te", "Te", "Pt", "Te", "S", "Pt", "Te", "S", "Pt", "Te", "S", "Pt", "Te", "S", "Pt", "Te", "S", "Pt", "Te", "S", "Pt", "Te", "S", "Pt", "Te", "S", "Pt", "Te", "S", "Pt", "Te", "S", "Pt", "Te", "S", "Pt", "Te", "S", "Pt", "Te", "S", "Pt", "Te"], "cell": [[13.631423, 0.0, 0.0], [-6.815711, 11.805159, 0.0], [0.0, 0.0, 22.76678]], "positions": [[-1.169028, 9.653988, 7.133798], [-3.404061, 9.651646, 8.604448], [-2.274518, 7.623914, 9.9434], [-1.117351, 5.698306, 7.083937], [10.234121, 5.702949, 8.483657], [11.351531, 3.729523, 9.899952], [2.272584, 7.700518, 7.097265], [-0.003067, 7.678478, 8.517425], [1.168084, 5.705946, 9.886611], [5.701928, 9.682977, 7.146997], [3.399481, 9.677244, 8.510613], [4.542071, 7.715743, 9.904437], [2.302961, 3.731571, 7.120964], [0.013024, 3.734441, 8.520049], [1.159647, 1.805057, 9.986712], [5.717628, 5.758408, 7.076671], [3.437928, 5.727699, 8.496951], [4.614609, 3.785294, 9.915996], [-4.530098, 7.713605, 7.129764], [6.838183, 7.701467, 8.549948], [7.980136, 5.700028, 9.912456], [2.281292, -0.185588, 7.197651], [0.00307, -0.173611, 8.596402], [7.943699, 9.659168, 10.014049], [5.665363, 1.794803, 7.082716], [3.430509, 1.790891, 8.576034], [4.575646, -0.179001, 9.989163], [9.100769, 3.754799, 7.015451], [6.841557, 3.765933, 8.464449], [7.958877, 1.809132, 9.894052], [9.066812, -0.175159, 7.058478], [6.805938, -0.166346, 8.505473], [1.113108, 9.670209, 9.896604], [12.521502, 1.760845, 7.105095], [10.217748, 1.788914, 8.466715], [11.313026, -0.141684, 9.934789], [9.754954, 1.552073, 13.065683], [11.306311, 3.076077, 14.261795], [9.208407, 3.672392, 15.726242], [7.10221, 4.243002, 13.069325], [8.675189, 5.776887, 14.249553], [6.581049, 6.383251, 15.69539], [6.113699, 0.650834, 13.033258], [7.651646, 2.144572, 14.266172], [5.537372, 2.709405, 15.698548], [4.476563, 6.941051, 13.100439], [6.079136, 8.497192, 14.221672], [4.009995, 9.10665, 15.705571], [3.420078, 3.36986, 13.047966], [5.008812, 4.850078, 14.277833], [2.905624, 5.440165, 15.720528], [-4.412714, 11.545278, 12.941093], [3.975864, 1.239049, 14.185295], [1.875079, 1.814834, 15.618514], [1.924687, 9.710047, 13.105903], [3.473451, 11.228981, 14.261849], [1.385774, 11.839429, 15.712192], [0.805984, 6.127393, 13.11499], [2.403811, 7.592188, 14.307718], [0.298649, 8.240019, 15.722867], [-0.269957, 2.49466, 13.022849], [1.326181, 3.966658, 14.244955], [-0.767704, 4.601238, 15.709747], [5.536445, 10.593614, 13.01385], [0.297351, 0.340235, 14.159693], [11.868801, 0.951669, 15.673112], [-1.74674, 8.830413, 13.033259], [-0.208537, 10.341633, 14.248963], [-2.353348, 10.926405, 15.621657], [-2.856965, 5.198958, 13.070659], [-1.27914, 6.72132, 14.272063], [-3.407911, 7.324036, 15.670582], [8.160525, 7.855902, 13.000928], [-3.890031, 9.411592, 14.154041], [7.67316, 10.04426, 15.599356]]}}, "notes_on_the_results": {"warnings": ["Whatever its alignment is said to be, the junction has next to no gap, by HSE06's or r²SCAN's edges or at the k-points of the strained stack. Electrons can then cross between the sheets, which the stack's coarse k-mesh counts badly, so the dipole, the barriers and the type of alignment are unreliable."]}, "run_times": ["relaxation in r²SCAN+rVV10, in our DFT code (75 atoms): 231 s on 16 vCPUs (Intel Xeon).", "single point in r²SCAN+rVV10, in our DFT code (75 atoms): 120 s on 16 vCPUs (Intel Xeon).", "single point in r²SCAN+rVV10, in our DFT code, 2 runs (36 to 39 atoms): 140 to 148 s each on 8 vCPUs (Intel Xeon)."]}